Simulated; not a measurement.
{"layers_of": "F", "formula": "F", "series": "Only the coverage changes.", "face": "CsCl-type RuSi(110)", "about": "Part of a network of reactions for the thermal atomic layer deposition of RuSi on itself. The slab was cut from the crystal at rev-vdW-DF2's lattice (a = 2.931 Å), and is 6.3 Å thick, with its lowest 50% of atoms held and Ru and Si outermost. In rev-vdW-DF2 it had the lowest surface energy of 8 endings of 5 low-index faces that aren't polar, each in its smallest cell, at chemical potentials midway between those of the film's equilibria with its two neighbouring solids. In rev-vdW-DF2's tests of this slab with Cl, CO and an adatom, a finer k-mesh than the energies' moved an energy of adsorption by up to 0.03 eV (1.5%), a wider cell (where the site was the same) by 0.02 eV (1.1%), and more held layers by 0.04 eV (2.2%), where the percentages are of those energies' mean size. The film is taken to be this form of the crystal, though it may grow in another, or be amorphous.", "method": "Plane-wave PAW DFT in our DFT code. rev-vdW-DF2 made the structures and vibrations, from starts that learned potentials proposed, and r²SCAN+rVV10, optB88-vdW and RPBE are single points on those structures. optB88-vdW is close kin to rev-vdW-DF2, so their agreement shows little. RPBE has no dispersion, so it binds large fragments too weakly, to the slab and to each other. A star marks what is adsorbed. Energies are electronic, with no zero-point energy unless they say so. PET-MAD ran with D3 dispersion. The slab is Ru32Si32, with its lowest 32 atoms held, in a cell of 0.97 nm² by 22.5 Å, with a dipole correction. Its k-mesh is 2×2 shifted for structures and 3×3 for energies, which are extrapolated from a Gaussian smearing of 0.2 eV. Each energy had a search for lower electronic states. rev-vdW-DF2's also tested for a magnet, and the other methods have spin only where it found one. Each layer is the lowest that was found with every copy whole and touching the slab, and with no atom of the slab over about 1.8 Å from its site. It has to repeat with the cell, so an order that doesn't fit is missed. Copies may not come within bonding distance, of about 1.25 single bonds, except by metal, Si or B atoms, or as bare P. Nothing here tests a layer against breaking up, or against a compound of the film.", "known_errors": ["Against 9 binding energies of H, O and small molecules on Ru, Rh and Ir, derived from measurements, the mean absolute error was 0.33 eV (29% of the mean size) in rev-vdW-DF2, 0.49 (43%) in r²SCAN+rVV10, 0.33 (29%) in optB88-vdW and 0.29 (25%) in RPBE. In rev-vdW-DF2, all of them were too strong. RPBE's error is mostly that of NH₃ and two alkanes, which it binds too weakly or not at all. In rev-vdW-DF2, 7 differences between them of over 0.2 eV (0.61 on average) were 25% off, and 100% had the right sign. So rev-vdW-DF2 missed our pass mark (0.2 eV and 25%, with differences under 50% off and 85% right in sign). Trends between faces are barely tested. No measured case had a halogen, a precursor or a large ligand, or was on Mo or a compound.", "Against the 7 densest layers seen in vacuum on Ru and Rh, the mean absolute error was 0.10 of a layer (17% of the mean size) in rev-vdW-DF2, 0.14 (23%) in r²SCAN+rVV10, 0.10 (17%) in optB88-vdW and 0.08 (14%) in RPBE. Ours end where one more molecule binds by under 30 kT, partly at assumed temperatures, and Cl's and Br's were 56% and 31% too dense in rev-vdW-DF2, though slow sticking may limit the measured ones. Against 2 measured falls of binding with coverage on Ru, the mean absolute error was 0.18 eV (41% of the mean size) in rev-vdW-DF2, 0.15 (34%) in r²SCAN+rVV10, 0.18 (40%) in optB88-vdW and 0.07 (16%) in RPBE. So rev-vdW-DF2 met our pass mark (20% in the layers, and 0.2 eV and 50% in the falls). No measured case was of a large ligand, or on Mo or a compound.", "For 42 random fragments and faces, a search twice as long from another seed differed by 0.010 eV a copy on average over 216 counts (4% of their mean change with coverage), and 0.24 at worst, where no atom of the slab had moved by over 0.8 Å. Where one had, it was 0.037 eV a copy on average over 69 counts (11% of their mean change with coverage), and 0.23 at worst.", "In 54 random cases with no spin in the narrower cells, VASP's r²SCAN+rVV10 gave the changes in a copy's mean energy with coverage within 0.011 eV of this program's on average (2.4% of their mean size), and 0.05 eV at worst."], "search": "At each count the learned potential PET-MAD began 64 to 80 relaxations, of ordered and random arrangements and of changes to the lowest. Another learned potential also ranked the lowest, with short anneals. DFT relaxed up to 4 of each count, and a lower one may exist.", "reaction": "½ F2(g) → F*", "how_to_read": "A further copy's energy is the mean for those added since the row before. Structures have z from the clean slab's highest atom. Only the last listed copy vibrates, with everything else still, and it needn't be a typical one.", "clean_face_in_rev-vdW-DF2": {"sides_Å": [[10.15, 0.0], [-3.38, 9.57]], "repeats_of_its_smallest_cell": 8, "work_function_eV": 5.14, "highest_atoms_Å": "Si 6.77 5.98 -2.09; Si 1.69 5.98 -2.09; Si 5.08 3.59 -2.09; Si 8.46 1.20 -2.09; Si 0.00 3.59 -2.09; Si 3.38 1.20 -2.09; Si 3.38 8.38 -2.09; Si -1.69 8.37 -2.09; Ru 4.23 5.98 -2.18; Ru -0.85 5.98 -2.18; Ru 2.54 3.59 -2.18; Ru 5.92 1.20 -2.18; Ru 7.61 3.59 -2.18; Ru 0.85 1.20 -2.18; Ru 0.85 8.37 -2.18; Ru 5.92 8.37 -2.18; Si 5.08 7.18 0.00; Si 0.00 7.18 0.00; Si 3.39 4.79 0.00; Si 6.77 2.39 0.00; Si -1.69 4.79 0.00; Si 1.69 2.39 0.00; Si 5.08 0.00 0.00; Si 0.00 0.00 0.00; Ru 5.92 4.79 -0.15; Ru 0.85 4.79 -0.15; Ru 4.23 2.39 -0.15; Ru 7.62 0.00 -0.15; Ru -0.85 2.39 -0.15; Ru 2.54 0.00 -0.15; Ru 2.54 7.18 -0.15; Ru -2.54 7.18 -0.15"}, "layers": [{"copies": 1, "per_nm²": 1.0, "each_further_copy_eV": {"rev-vdW-DF2": -3.52, "r²SCAN+rVV10": -3.65, "optB88-vdW": -3.69, "RPBE": -3.33, "range": "0.36 eV, 10% of their mean size (0.17 eV without RPBE)", "signs": "agree"}, "in_rev-vdW-DF2": {"copies_by_their_bonds": {"F to 1 Si": 1}, "bonds_to_the_slab_Å": {"F–Si": "1.64"}, "mean_bader_charge_e": -0.87, "work_function_eV": 5.47, "largest_move_of_a_slab_atom_Å": 0.62, "the_last_copy's_wavenumbers_cm-1": "116 122 599", "structure_Å": "F 5.08 7.18 2.26"}}, {"copies": 4, "per_nm²": 4.1, "each_further_copy_eV": {"rev-vdW-DF2": -3.42, "r²SCAN+rVV10": -3.55, "optB88-vdW": -3.56, "RPBE": -3.2, "range": "0.36 eV, 10% of their mean size (0.14 eV without RPBE)", "signs": "agree"}, "mean_of_all_copies_eV": {"rev-vdW-DF2": -3.45, "r²SCAN+rVV10": -3.57, "optB88-vdW": -3.59, "RPBE": -3.23}, "in_rev-vdW-DF2": {"copies_by_their_bonds": {"F to 1 Si": 4}, "bonds_to_the_slab_Å": {"F–Si": "1.63"}, "to_the_nearest_other_copy_Å": "3.20 to 4.09", "mean_bader_charge_e": -0.85, "work_function_eV": 6.26, "largest_move_of_a_slab_atom_Å": 0.52, "the_last_copy's_wavenumbers_cm-1": "107 115 603", "structure_Å": "F 5.16 7.29 2.14; F 6.73 2.43 2.13; F 3.31 4.68 2.14; F 0.05 7.16 2.13"}}, {"copies": 6, "per_nm²": 6.2, "each_further_copy_eV": {"rev-vdW-DF2": -3.34, "r²SCAN+rVV10": -3.49, "optB88-vdW": -3.45, "RPBE": -3.07, "range": "0.42 eV, 13% of their mean size (0.15 eV without RPBE)", "signs": "agree"}, "mean_of_all_copies_eV": {"rev-vdW-DF2": -3.41, "r²SCAN+rVV10": -3.55, "optB88-vdW": -3.55, "RPBE": -3.18}, "in_rev-vdW-DF2": {"copies_by_their_bonds": {"F to 1 Si": 6}, "bonds_to_the_slab_Å": {"F–Si": "1.63"}, "to_the_nearest_other_copy_Å": "3.08", "mean_bader_charge_e": -0.84, "work_function_eV": 6.66, "largest_move_of_a_slab_atom_Å": 0.45, "the_last_copy's_wavenumbers_cm-1": "108 121 607", "structure_Å": "F 6.68 2.28 2.06; F 10.24 0.12 2.06; F 0.08 7.30 2.06; F 8.38 4.85 2.08; F 5.16 7.12 2.08; F 3.30 4.66 2.06"}}, {"copies": 8, "per_nm²": 8.2, "each_further_copy_eV": {"rev-vdW-DF2": -3.25, "r²SCAN+rVV10": -3.44, "optB88-vdW": -3.35, "RPBE": -2.95, "range": "0.49 eV, 15% of their mean size (0.19 eV without RPBE)", "signs": "agree"}, "mean_of_all_copies_eV": {"rev-vdW-DF2": -3.37, "r²SCAN+rVV10": -3.52, "optB88-vdW": -3.5, "RPBE": -3.12}, "in_rev-vdW-DF2": {"copies_by_their_bonds": {"F to 1 Si": 8}, "bonds_to_the_slab_Å": {"F–Si": "1.63"}, "to_the_nearest_other_copy_Å": "2.93", "mean_bader_charge_e": -0.83, "work_function_eV": 6.96, "largest_move_of_a_slab_atom_Å": 0.37, "the_last_copy's_wavenumbers_cm-1": "102 144 610", "structure_Å": "F 5.07 7.16 1.99; F 6.76 2.38 2.00; F -0.01 7.17 2.00; F 5.07 -0.01 2.00; F 8.45 4.77 2.00; F 10.14 -0.01 2.00; F 3.38 4.77 1.99; F 1.68 2.38 1.99"}}, {"copies": 10, "per_nm²": 10.3, "mean_of_all_copies_eV": {"rev-vdW-DF2": -3.33, "r²SCAN+rVV10": -3.53, "optB88-vdW": -3.47, "RPBE": -3.04}, "in_rev-vdW-DF2": {"copies_by_their_bonds": {"F to 1 Si": 10}, "bonds_to_the_slab_Å": {"F–Si": "1.59 to 1.67"}, "to_the_nearest_other_copy_Å": "2.49 to 3.10", "mean_bader_charge_e": -0.84, "work_function_eV": 6.66, "largest_move_of_a_slab_atom_Å": 1.68, "the_last_copy's_wavenumbers_cm-1": "111 128 616"}}, {"copies": 12, "per_nm²": 12.3, "mean_of_all_copies_eV": {"rev-vdW-DF2": -3.28, "r²SCAN+rVV10": -3.49, "optB88-vdW": -3.41, "RPBE": -2.94}, "in_rev-vdW-DF2": {"copies_by_their_bonds": {"F to 1 Si": 10, "F to 1 Ru and 1 Si": 2}, "bonds_to_the_slab_Å": {"F–Ru": "2.32 to 2.36", "F–Si": "1.59 to 1.71"}, "to_the_nearest_other_copy_Å": "2.38 to 2.90", "mean_bader_charge_e": -0.83, "work_function_eV": 6.95, "largest_move_of_a_slab_atom_Å": 1.6, "the_last_copy_is_bonded": "F to 1 Si", "the_last_copy's_wavenumbers_cm-1": "133 196 681", "structure_Å": "F 4.42 7.63 1.41; F -0.21 -0.13 2.17; F 8.38 4.71 1.60; F -0.85 7.18 1.47; F 2.62 9.87 1.64; F 3.50 5.05 1.96; F 8.28 2.22 1.76; F 1.08 6.47 2.86; F 1.98 2.62 2.24; F 6.05 2.82 1.19; F 0.22 9.42 1.79; F 6.11 6.40 2.78"}}, {"copies": 14, "per_nm²": 14.4, "mean_of_all_copies_eV": {"rev-vdW-DF2": -3.17, "r²SCAN+rVV10": -3.39, "optB88-vdW": -3.29, "RPBE": -2.81}, "in_rev-vdW-DF2": {"copies_by_their_bonds": {"F to 1 Si": 8, "F to 1 Ru and 1 Si": 6}, "bonds_to_the_slab_Å": {"F–Ru": "2.15 to 2.39", "F–Si": "1.59 to 1.69"}, "to_the_nearest_other_copy_Å": "2.30 to 2.88", "mean_bader_charge_e": -0.82, "work_function_eV": 6.98, "largest_move_of_a_slab_atom_Å": 1.67, "the_last_copy_is_bonded": "F to 1 Ru and 1 Si", "the_last_copy's_wavenumbers_cm-1": "173 308 513", "structure_Å": "F -0.10 0.49 1.90; F 6.56 4.28 1.90; F -0.76 7.31 1.13; F -1.22 4.95 1.66; F 6.18 -0.13 1.17; F 3.21 4.55 2.31; F 7.75 2.29 2.97; F 1.52 7.00 1.79; F 2.53 1.67 2.82; F 0.54 9.36 1.62; F 5.64 2.16 1.59; F 0.94 2.98 1.47; F 4.35 7.23 2.40; F 6.69 7.36 1.82"}}, {"copies": 15, "per_nm²": 15.4, "mean_of_all_copies_eV": {"rev-vdW-DF2": -3.2, "r²SCAN+rVV10": -3.44, "optB88-vdW": -3.33, "RPBE": -2.84}, "in_rev-vdW-DF2": {"copies_by_their_bonds": {"F to 1 Si": 9, "F to 1 Ru and 1 Si": 6}, "bonds_to_the_slab_Å": {"F–Ru": "2.21 to 2.40", "F–Si": "1.59 to 1.71"}, "to_the_nearest_other_copy_Å": "2.36 to 2.77", "mean_bader_charge_e": -0.83, "work_function_eV": 6.97, "moment_of_the_cell_μB": 0.58, "largest_move_of_a_slab_atom_Å": 1.7, "the_last_copy_is_bonded": "F to 1 Ru and 1 Si", "the_last_copy's_wavenumbers_cm-1": "221 267 531", "structure_Å": "F 1.65 2.71 2.22; F 6.09 2.20 1.36; F -1.02 7.67 2.90; F 4.03 7.40 1.27; F 5.75 6.65 2.89; F -0.55 4.83 1.18; F 8.63 -0.17 1.81; F 7.31 4.58 1.68; F 8.47 2.42 1.53; F 2.66 5.23 1.64; F 4.44 4.00 2.91; F 7.45 9.68 2.63; F 4.12 0.73 2.78; F 2.16 9.25 1.05; F 0.64 7.10 1.23"}}, {"copies": 16, "per_nm²": 16.5, "mean_of_all_copies_eV": {"rev-vdW-DF2": -3.24, "r²SCAN+rVV10": -3.52, "optB88-vdW": -3.39, "RPBE": -2.91}, "in_rev-vdW-DF2": {"copies_by_their_bonds": {"F to 1 Si": 12, "F to 1 Ru and 1 Si": 4}, "bonds_to_the_slab_Å": {"F–Ru": "2.35", "F–Si": "1.60 to 1.65"}, "to_the_nearest_other_copy_Å": "2.34 to 2.41", "mean_bader_charge_e": -0.84, "work_function_eV": 6.89, "moment_of_the_cell_μB": 0.57, "largest_move_of_a_slab_atom_Å": 1.68, "the_last_copy_is_bonded": "F to 1 Si", "the_last_copy's_wavenumbers_cm-1": "158 244 599", "structure_Å": "F 2.91 5.11 2.93; F -2.47 5.26 1.01; F 6.06 2.97 1.01; F 4.16 4.32 1.02; F 7.42 9.01 1.44; F 8.93 4.47 2.92; F 2.44 9.05 3.07; F -0.75 0.53 3.07; F 0.94 2.93 3.07; F 0.75 6.65 3.07; F 7.22 2.06 2.92; F 2.44 1.97 1.44; F 4.42 0.57 1.44; F -0.75 7.61 1.44; F 4.62 7.52 2.93; F 5.78 6.61 1.02"}}], "denser_layers": "With 17 copies PET-MAD's relaxations left no such layer: one of the slab's atoms left its site (32 starts). DFT didn't try that count. So the last row is where the search ended, and a real layer may saturate before or after it.", "unevenness": "In rev-vdW-DF2 these counts lie above patches of a thinner and a denser layer: 14 (1.32 eV a cell), 15 (0.76 eV a cell). Either the copies gather into islands, or the denser layer rebuilds the face, or the cell or the search missed a lower arrangement.", "lower_structures": ["In rev-vdW-DF2, with 10 in the cell, a start in which one of the slab's atoms left its site ended 0.87 eV a cell lower, so that layer is at best metastable.", "In rev-vdW-DF2, with 14 in the cell, a start in which one of the slab's atoms left its site ended 0.85 eV a cell lower, so that layer is at best metastable.", "In rev-vdW-DF2, with 15 in the cell, a start in which one of the slab's atoms left its site ended 0.25 eV a cell lower, so that layer is at best metastable."], "whether_the_methods_agree_on_further_copies": {"margin_eV": 0.05, "on_each_member's_sign": {"agree": 4, "disagree": 0}, "on_each_pair's_order": {"agree": 6, "disagree": 0}}, "doubts": ["Some of these results are doubtful; see the notes after them."], "notes_on_the_results": {"doubts": ["With 10, 12, 14, 15, 16 in the cell, atoms of the slab move by up to 1.7 Å, which the listed structures don't show. So those energies include a lifting of atoms or a rebuilding of the face, which wasn't searched for itself. They can lie several eV a cell above the lowest, so no further copy's energy is listed between such a row and the next."]}, "run_times": ["a search for a fragment's layers with the learned potential PET-MAD (84 atoms): 1,757 s on 16 vCPUs (AMD EPYC).", "anneals by molecular dynamics, and relaxations with a learned potential, and not DFT, 9 runs (65 to 80 atoms): 81 to 119 s each on one shared H100.", "relaxations with a learned potential, and not DFT, 9 runs (65 to 80 atoms): 1 to 3 s each on one shared H100.", "rev-vdW-DF2 relaxation of a slab in our DFT code, 35 runs (64 to 80 atoms): 22 to 184 s each on 16 vCPUs (AMD EPYC, Intel Xeon).", "rev-vdW-DF2 single point on a slab in our DFT code, with a search for lower electronic states, 11 runs (64 to 80 atoms): 13 to 413 s each on 16 vCPUs (AMD EPYC).", "r²SCAN+rVV10 single point on a slab in our DFT code, with a search for lower electronic states, 10 runs (64 to 80 atoms): 57 to 872 s each on 16 vCPUs (AMD EPYC).", "optB88-vdW single point on a slab in our DFT code, with a search for lower electronic states, 10 runs (64 to 80 atoms): 25 to 273 s each on 16 vCPUs (AMD EPYC, Intel Xeon).", "RPBE single point on a slab in our DFT code, with a search for lower electronic states, 10 runs (64 to 80 atoms): 15 to 250 s each on 16 vCPUs (AMD EPYC).", "rev-vdW-DF2 force constants of an adsorbate by finite differences in our DFT code, 9 runs (65 to 80 atoms): 52 to 116 s each on 16 vCPUs (AMD EPYC)."]}